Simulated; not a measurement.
{"formula": "Pb2Ni(PO4)2", "space_group": "P2_1/c", "property": "refractive index and optical absorption", "method": {"name": "r²SCAN+U by independent particles, moved to HSE06's gap, without excitons, local fields, phonons or spin–orbit coupling", "program": "dft", "known_error": "We have no test on magnets, and in our tests on 54 other crystals with direct gaps over 1.2 eV, it missed the refractive index measured below the gap by 3% on average."}, "notes": ["In a magnet one shift for all transitions is crude, and those within an ion's own shell, which colour many such crystals, are missing. If p, d or f levels of Pb form a band edge, spin–orbit coupling mixes them, which can brighten a weak or forbidden transition, though not one that parity forbids, and can shrink the spread between polarisations.", "Spin–orbit coupling, which is left out, narrows the band gap by an estimated 0.32 eV, and may move the onsets by as much.", "The onsets share the error of HSE06's gap. In our tests on 44 magnetic insulators of 3d metals, HSE06 missed the measured gap, mostly an edge of absorption, by 0.7 eV on average, and was usually too wide.", "The remaining notes are on the crystal's structure and ground state.", "In our tests on oxides of divalent Mn or Ni, the gap in r²SCAN with a U was mostly too narrow, by up to 1.8 eV.", "With spin–orbit coupling a gap in r²SCAN+U is usually too narrow, so it needn't be nearer the real one than the gap without.", "r²SCAN+U can choose the wrong magnetic order, or give one to a crystal that really has none."], "caution": "The crystal's structure or ground state is in some doubt; see the notes after the results.", "values": {"refractive_index_at_long_wavelengths": 1.91, "electronic_permittivity": 3.64, "refractive_index_at_589_nm": 1.94, "birefringence_at_long_wavelengths": 0.003, "birefringence_at_589_nm": 0.002, "abbe_number": 36, "onset_of_direct_absorption_at_1_per_μm_eV": 5.16, "onset_above_band_gap_eV": 0.09, "onset_of_direct_absorption_at_10_per_μm_eV": 5.6, "direct_absorption_at_589_nm_per_μm": 0, "efficiency_of_an_ideal_solar_cell_0.5_μm_thick_by_direct_absorption_percent": 0.0}, "structure": {"cell": {"a": 5.295, "b": 15.493, "c": 8.464, "beta": 90.13}, "sites": [["Pb", "4e", 0.2357, 0.2366, 0.3183], ["Pb", "4e", 0.2503, 0.0074, 0.6764], ["Ni", "4e", 0.2846, 0.6353, 0.5202], ["P", "4e", 0.2409, 0.6653, 0.9051], ["P", "4e", 0.2564, 0.074, 0.0766], ["O", "4e", 0.0076, 0.1537, 0.5011], ["O", "4e", 0.0406, 0.1379, 0.1173], ["O", "4e", 0.1664, 0.6821, 0.7309], ["O", "4e", 0.1788, 0.5183, 0.6031], ["O", "4e", 0.3487, 0.0962, 0.9063], ["O", "4e", 0.4009, 0.7417, 0.9655], ["O", "4e", 0.3956, 0.5812, 0.925], ["O", "4e", 0.4897, 0.0968, 0.1831]], "relaxed_in": "r²SCAN+U (U = 2.4 eV on Ni)", "starting_structure": "a measured one from the Crystallography Open Database"}, "ground_state": {"method": "r²SCAN+U", "program": "dft", "energy_above_hull_meV_per_atom": 0, "magnetic_order": "antiferromagnetic"}, "notes_on_the_results": {"notes": ["Every transition is moved up by 0.92 eV, which makes the least direct gap 5.07 eV, as in HSE06. That is also its band gap.", "The transition across r²SCAN+U's least direct gap is weak: its Kane energy 2|p|²/m is 0.28 eV, as a mean over polarisations. That is summed over the 3 transitions within about 0.03 eV of the lowest. The first transition at that point whose mean Kane energy is 1 eV or more lies 0.79 eV higher.", "Some polarisation reaches 1 per μm at 5.09 eV, and at 5.23 eV all of them do, a spread of 0.14 eV. The first polarisation lies along c and the last at 13° from a, 76° apart.", "Up to 12 eV, the mean ε₂, smoothed by 0.1 eV, has a peak of 5.1 at 7.9 eV.", "The remaining notes are on the crystal's structure and ground state.", "The ground state's band edges weren't searched for again with spin–orbit coupling, so its gap with that may be too wide."]}, "run_times": {"this_property": ["HSE06 single point (104 atoms, 4 k-points, spin-polarised): 2.7 min on 32 vCPUs (AMD EPYC).", "r²SCAN+U single point with independent-particle optics (104 atoms, 32 k-points, 755 bands, k·p interpolation between the k-points, spin-polarised): 16 min on 16 vCPUs (AMD EPYC).", "r²SCAN+U single point with independent-particle optics (104 atoms, 32 k-points, 1 k-point for the optics, 214 empty bands, spin-polarised): 11 min on 32 vCPUs (AMD EPYC).", "Together these used 11 vCPU-hours."]}}